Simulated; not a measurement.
{"material": "amorphous Zr₃₅Ta₂₈Nb₂₇Ge₁₀ oxide", "nominal_atomic_percent": {"Ge": 3.05, "Nb": 8.24, "O": 69.47, "Ta": 8.55, "Zr": 10.69}, "how_its_cells_were_made": "The learned potential PET-MAD-S 1.6 cooled 6 melts of about 99 atoms (starting temperature 4200 to 4500 K) at 92 to 98 K/ps, with its pressure corrected to DFT's, to 45% of their starting temperature, and then to 300 K in a few ps. VASP, in r²SCAN+rVV10 without spin, then relaxed each glass's atoms and volume at 0 K. Springs kept the hot anions from pairing. So fast a quench leaves more disorder than a real glass has, and the composition may really crystallise or unmix.", "cell": "Number 3 of 6. One cell's values scatter about the glass's.", "atoms_in_the_cell": {"Ge": 3, "Nb": 8, "O": 68, "Ta": 8, "Zr": 11}, "structure": {"method": "A learned potential's quench, last relaxed in r²SCAN+rVV10 by our DFT code.", "cubic_cell_side_angstrom": 11.0, "positions_angstrom": {"Ge": [[10.21, 7.83, 3.24], [9.17, 9.06, 6.07], [9.46, 1.96, 8.14]], "Nb": [[7.36, 8.81, 1.68], [5.87, 8.16, 6.95], [7.92, 0.01, 10.59], [1.79, 1.59, 1.4], [6.6, 3.6, 3.23], [4.75, 0.28, 0.49], [10.41, 8.67, 9.45], [3.93, 6.83, 9.28]], "O": [[5.62, 3.59, 10.57], [8.78, 5.64, 6.94], [7.62, 8.76, 6.81], [5.51, 4.56, 4.7], [4.68, 5.77, 10.99], [2.7, 2.79, 8.94], [8.68, 10.15, 1.09], [10.02, 6.86, 9.52], [1.2, 8.64, 8.72], [5.82, 8.05, 2.77], [4.93, 3.27, 2.63], [6.18, 1.02, 10.35], [1.75, 4.6, 3.31], [1.35, 6.83, 1.29], [8.26, 4.83, 4.47], [4.88, 0.24, 2.29], [6.32, 6.45, 5.91], [1.76, 10.8, 2.0], [7.75, 4.99, 10.04], [3.76, 6.06, 3.67], [2.66, 0.11, 7.75], [2.96, 7.74, 10.46], [9.4, 1.76, 6.36], [10.16, 4.29, 1.54], [10.77, 6.19, 3.39], [10.38, 8.82, 7.27], [7.66, 3.95, 1.53], [1.9, 3.95, 0.71], [3.23, 5.11, 8.96], [0.21, 9.11, 0.04], [7.03, 7.18, 0.51], [2.93, 4.72, 5.9], [10.66, 0.68, 8.49], [5.57, 4.22, 7.63], [3.16, 8.99, 2.85], [10.98, 3.86, 5.04], [8.86, 7.76, 2.2], [0.45, 6.31, 6.69], [6.27, 5.57, 2.52], [6.37, 9.84, 0.31], [1.09, 2.17, 6.81], [9.52, 7.74, 4.9], [5.06, 9.73, 7.39], [0.84, 0.53, 4.5], [5.69, 7.28, 8.64], [10.99, 1.91, 1.56], [0.45, 8.95, 2.9], [5.05, 1.75, 7.94], [1.49, 0.99, 10.46], [3.83, 2.33, 5.63], [9.13, 10.47, 5.11], [8.78, 9.7, 9.48], [8.02, 3.42, 7.82], [8.04, 1.19, 8.84], [10.33, 3.36, 8.86], [7.14, 10.06, 3.2], [3.5, 10.06, 0.08], [6.99, 2.65, 5.02], [1.47, 8.81, 5.39], [8.75, 1.64, 0.28], [3.43, 10.63, 4.83], [3.18, 7.39, 7.54], [2.48, 2.26, 2.97], [3.68, 1.89, 0.42], [4.95, 8.25, 5.15], [5.96, 0.1, 5.2], [9.58, 1.96, 3.7], [7.41, 1.83, 2.63]], "Ta": [[10.95, 2.02, 5.31], [0.84, 5.15, 1.88], [6.55, 5.38, 0.51], [5.41, 6.54, 4.06], [1.38, 7.86, 7.0], [9.22, 2.6, 1.84], [1.85, 10.03, 3.93], [1.51, 1.25, 8.62]], "Zr": [[7.75, 0.8, 4.4], [5.08, 9.81, 3.74], [3.57, 3.84, 10.6], [2.01, 8.79, 1.02], [4.36, 0.49, 6.53], [3.43, 3.83, 4.13], [7.09, 4.48, 6.2], [9.27, 5.07, 8.8], [3.66, 3.62, 7.25], [6.45, 2.67, 8.97], [10.0, 5.54, 5.24]]}}, "density": {"method": "The volume that VASP's r²SCAN+rVV10 gave after the learned potential's quench.", "known_error": "It was 4% from the measured density (root mean square) in 45 oxide glasses and dense films.", "g_per_cm3": 5.61}, "thermal_conductivity": {"method": "Calculated by the harmonic theory of Allen and Feldman, in r²SCAN+rVV10 without spin, by our plane-wave PAW DFT code. That relaxed the cell's atoms again at its volume, to 0.003 eV/Å, and found its force constants by perturbation theory, at 500 eV and Γ. They were interpolated to 4×4×4 wavevectors, with the long-ranged forces of the Born charges. A mode's diffusivity sums its couplings to the others by the heat flux, and we gave that sum's delta function a Gaussian's standard deviation of 1.1 meV, which is four spacings of the lower half of the modes. The modes have Bose–Einstein statistics, and the structure is frozen at every temperature. Anharmonicity, the long free paths of sound waves, any electrons' heat and a film's interfaces are left out.", "known_error": "It usually reads low, and it failed its check on films. For about 55 bulk oxide glasses at room temperature, it gave a median 0.8 of the measured value, and 0.65 to 1.1 for eight in ten. About a quarter of those were measured as diffusivities, which we multiplied by our own heat capacities. For 19 oxide and nitride films the median was 0.8 too, but that range was 0.5 to 1.6, and it predicted the changes between one laboratory's films no better than assuming none. In–Zn and In–Ga–Zn oxides read 0.45 to 0.75, and no oxide of Hf or Zr could be checked. Other temperatures are nearly unchecked, and the cold values can be much lower still, as Si₃N₄'s was at 100 K.", "at_300_k_w_per_m_k": 0.85, "along_x_y_and_z_at_300_k_w_per_m_k": [0.807, 0.919, 0.823], "by_temperature_w_per_m_k": {"100 K": 0.437, "150 K": 0.599, "200 K": 0.712, "250 K": 0.792, "300 K": 0.85, "400 K": 0.924, "500 K": 0.967, "600 K": 0.993}}, "dielectric_response": {"method": "Perturbation theory in r²SCAN+rVV10 by our DFT code, on a shifted 2×2×2 mesh, with the ions' part from the harmonic modes at Γ. One soft mode can dominate that part in a cell.", "known_error": "These weren't themselves checked against measurements. In 356 oxide cells both constants were a median 2% above those of a method in VASP, whose static constant erred by about 25% against measured oxides. That one was 1.6 to 1.8 times too high for five of nine films with much La or Zr, and only 0.4 to 0.6 of the four highest measured constants, those of Nb₂O₅, SrTa₂O₆, LaLuO₃ and a bismuth borate.", "electronic_dielectric_constant": 4.34, "static_dielectric_constant": 18.5, "mean_born_charges_e": {"Ge": 3.92, "Nb": 5.8, "O": -2.43, "Ta": 6.06, "Zr": 5.33}}, "run_times": ["r²SCAN+rVV10 relaxation, perturbation theory with a field and Allen–Feldman sums in our DFT code (98 atoms): 512 s on 16 vCPUs (AMD EPYC)."]}